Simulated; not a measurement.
{"formula": "CaHfSi2O7", "space_group": "C2", "property": "electric field gradients and quadrupole couplings", "method": {"name": "r²SCAN", "program": "dft", "known_error": "In our tests on 74 crystals, 83 quadrupole couplings of various elements lay typically 10% from the measured ones, and within 25% four times in five, though small ones can be far off."}, "notes": ["The gradients are for atoms at rest. Vzz is the tensor's principal value of largest size. A coupling is the size of eQVzz/h, for the isotope's tabulated quadrupole moment Q (Stone, IAEA, INDC(NDS)-0833, 2021). A site's number counts its element's sites in the structure's order.", "Spin–orbit coupling is left out, which can move the gradients at and beside Hf. In our tests it moved some heavy elements' by next to nothing, and Bi's in Bi₂Se₃ by over half.", "The remaining notes are on the crystal's structure and ground state.", "The gap in r²SCAN is typically 20 to 30% too narrow, by our tests."], "caution": "Some of these results are doubtful; see the notes after them.", "values": {"sites": {"Ca": {"Vzz_1e21_V_per_m2": 5.77, "asymmetry": 0.47, "isotope": "43Ca", "quadrupole_coupling_size_MHz": 5.69, "highest_NQR_line_MHz": 1.19}, "Hf": {"Vzz_1e21_V_per_m2": 14.1, "asymmetry": 0.98, "isotope": "177Hf", "quadrupole_coupling_size_MHz": 1145, "highest_NQR_line_MHz": 220}, "Si": {"Vzz_1e21_V_per_m2": 1.97, "asymmetry": 0.78}, "O1": {"Vzz_1e21_V_per_m2": 8.13, "asymmetry": 0.28, "Vzz_axis": "at 17° to its shortest bond (to Si)", "isotope": "17O", "quadrupole_coupling_size_MHz": 5.03, "highest_NQR_line_MHz": 1.49}, "O2": {"Vzz_1e21_V_per_m2": 5.76, "asymmetry": 0.65, "Vzz_axis": "towards a neighbouring Si", "isotope": "17O", "quadrupole_coupling_size_MHz": 3.57, "highest_NQR_line_MHz": 1.0}, "O3": {"Vzz_1e21_V_per_m2": 5.47, "asymmetry": 0.39, "Vzz_axis": "towards a neighbouring Si", "isotope": "17O", "quadrupole_coupling_size_MHz": 3.39, "highest_NQR_line_MHz": 0.989}, "O4": {"Vzz_1e21_V_per_m2": 5.22, "asymmetry": 0.13, "Vzz_axis": "towards a neighbouring Si", "isotope": "17O", "quadrupole_coupling_size_MHz": 3.23, "highest_NQR_line_MHz": 0.967}}}, "structure": {"cell": {"a": 6.847, "b": 8.626, "c": 4.679, "beta": 101.55}, "sites": [["Ca", "2a", 0, 0, 0], ["Hf", "2a", 0, 0.6081, 0], ["Si", "4c", 0.2127, 0.2841, 0.4188], ["O", "2b", 0, 0.2288, 0.5], ["O", "4c", 0.1249, 0.7915, 0.2793], ["O", "4c", 0.1874, 0.4464, 0.2377], ["O", "4c", 0.2336, 0.6452, 0.7883]], "relaxed_in": "r²SCAN", "starting_structure": "a calculated one from the Open Quantum Materials Database"}, "ground_state": {"method": "r²SCAN", "program": "dft", "energy_above_hull_meV_per_atom": 1, "magnetic_order": "none"}, "notes_on_the_results": {"notes": ["By Löwdin's projections, O1's p orbital along the axis of Vzz holds 1.59 electrons, and the two across it 1.81 each on average; O2's p orbital along the axis of Vzz holds 1.62 electrons, and the two across it 1.76 each on average; O3's p orbital along the axis of Vzz holds 1.62 electrons, and the two across it 1.76 each on average. These counts move charge from anions to cations, so they compare only between sites with like neighbours, and to about 0.03 electron. In our tests such counts followed large changes of a gradient, but not always those of about 10%.", "Where the asymmetry is near 1, Vzz's sign and axis say little."]}, "run_times": {"this_property": ["r²SCAN single point with electric field gradients (11 atoms, 288 k-points): 14 s on 4 vCPUs (AMD EPYC).", "r²SCAN single point (11 atoms, 288 k-points): 14 s on 4 vCPUs (AMD EPYC).", "Together these used 1.9 vCPU-minutes."]}}